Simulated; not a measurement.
{"formula": "K4MnO4", "space_group": "P-1", "property": "relaxed structure and formation energy", "method": {"name": "r²SCAN+U (U = 1.7 eV on Mn)", "program": "dft", "known_error": "On oxides and halides with a U in our tests, it missed measured formation enthalpies by 0.03 eV per atom and volumes by 1% on average. Its competing phases and elements may have used any of our builds. Put on one zero, their energies agreed within 0.13 meV per atom in nine of ten, but about one magnetic run in fifty ended in another state."}, "notes": ["A learned potential took the relaxation's first steps, and DFT finished it. No distortion of lower symmetry was looked for, except any that an order of spins or orbitals brings, so the crystal may be unstable against one.", "The hull is built from a list of measured and predicted phases of these elements, in the same method. Most of those were relaxed by a learned potential and then loosely by DFT, which in a few left the potential's cell as it was.", "The energies of the metals with a U, and of O₂, F₂ and Cl₂, each have a shift that is fitted to measured formation enthalpies.", "A label such as K1 counts that element's sites, in the structure's order.", "The formation energy is relative to bcc K, Mn's fitted energy and O₂'s fitted energy.", "Our list of phases has no other structure of this formula, so none was compared.", "The relaxed crystal is itself among the listed phases, one from the Materials Project.", "In our tests on oxides, the gap in r²SCAN with a U missed measured ones by 0.5 eV on average, and was about as often too wide as too narrow.", "r²SCAN+U can choose the wrong magnetic order, or give one to a crystal that really has none."], "caution": "Some of these results are doubtful; see the notes after them.", "structure": {"cell": {"a": 6.235, "b": 6.423, "c": 9.388, "alpha": 78.28, "beta": 71.43, "gamma": 67.14}, "sites": [["K", "2i", 0.0091, 0.2797, 0.4386], ["K", "2i", 0.0839, 0.7552, 0.156], ["K", "2i", 0.2675, 0.2466, 0.0353], ["K", "2i", 0.4666, 0.2204, 0.6241], ["Mn", "2i", 0.3435, 0.7326, 0.7515], ["O", "2i", 0.1755, 0.5432, 0.8069], ["O", "2i", 0.1999, 0.96, 0.6304], ["O", "2i", 0.3282, 0.9029, 0.8883], ["O", "2i", 0.3673, 0.4561, 0.3434]], "relaxed_in": "r²SCAN+U (U = 1.7 eV on Mn)", "before_relaxation": {"source": "a calculated one from the Materials Project", "space_group": "P-1", "cell": {"a": 6.239, "b": 6.419, "c": 9.381, "alpha": 78.41, "beta": 71.38, "gamma": 67.22}, "sites": [["K", "2i", 0.0108, 0.2786, 0.4377], ["K", "2i", 0.0845, 0.7559, 0.1555], ["K", "2i", 0.2701, 0.2488, 0.0336], ["K", "2i", 0.4648, 0.2226, 0.6235], ["Mn", "2i", 0.3426, 0.7339, 0.7512], ["O", "2i", 0.1728, 0.5464, 0.8069], ["O", "2i", 0.2014, 0.9601, 0.6293], ["O", "2i", 0.3282, 0.9046, 0.8876], ["O", "2i", 0.3685, 0.4562, 0.3422]]}}, "values": {"formation_energy_eV_per_atom": -1.689, "energy_above_hull_meV_per_atom": 0, "band_gap_eV": 1.09, "gap_is_direct": false, "least_direct_gap_eV": 1.14, "density_g_per_cm3": 2.8, "volume_Å3_per_atom": 18.17, "magnetic_order": "ferromagnetic", "kind_of_order_is_decided_in_this_method": false, "net_moment_μB_per_formula_unit": 3.0, "dimensions_of_bonding": 3, "is_polar": false, "nearest_neighbours_Å": {"Mn–O": 1.78, "K–O": 2.6}, "neighbours": {"K1": "5 O at 2.61 to 2.80 Å [distorted KO₅ square pyramid]", "K2": "5 O at 2.69 to 2.86 Å", "K3": "4 O at 2.60 to 2.68 Å [KO₄, with angles of 88 to 130°]", "K4": "6 O at 2.66 to 3.00 Å", "Mn": "4 O (1 at 1.78, 2 at 1.80 and 1 at 1.81 Å) [MnO₄ tetrahedron, angles 97 to 120°]", "O1, O2, O3 and O4": "1 Mn at 1.78 to 1.81 Å and 5 K at 2.60 to 3.00 Å"}, "shortest_distances_of_other_pairs_Å": {"K–K": 3.22, "K–Mn": 3.27}, "lowest_mixture_of_other_formulas": [{"formula": "K3MnO4", "space_group": "Pnma", "share_of_atoms": 0.444, "formation_energy_eV_per_atom": -1.818, "structure_is_by_analogy": true}, {"formula": "K3MnO3", "space_group": "P2_1/c", "share_of_atoms": 0.389, "formation_energy_eV_per_atom": -1.712, "structure_is_from": "the Materials Project"}, {"formula": "K2O", "space_group": "Fm-3m", "share_of_atoms": 0.167, "formation_energy_eV_per_atom": -1.216, "structure_is_from": "the Materials Project"}], "energy_above_that_mixture_meV_per_atom": -12}, "notes_on_the_results": {"notes": ["Another state ties with parallel spins, which are shown by convention.", "The lowest orders that were compared lie within 1 meV per magnetic atom of each other, so in this method the crystal would order only below about 10 K, if at all, unless other pairs of spins couple more strongly.", "The magnetic order is undecided, since the lowest states are too close to rank with confidence.", "The gap depends on the order: in r²SCAN+U and on the same k-points, another state, with opposed spins and no net moment, has a gap that is 0.14 eV wider.", "Occupations of the d shells' natural orbitals, out of 1 for each spin, with U = 1.7 eV on Mn: Mn, majority 0.99 × 3, 0.49, 0.48 and minority 0.31, 0.30, 0.22, 0.18, 0.16.", "The electrons with a U may settle in several states, and this is the lowest that a search found in this cell.", "The band gap is indirect, from a point near k = (0.21, 0.08, −0.28) to the zone-boundary point k = (0.5, 0, 0.5). Both edges of the gap belong to the majority spin. The least direct gap within one spin lies at a point near k = (0.5, 0, 0.38). Here k is in the reciprocal axes of the conventional cell."]}, "run_times": {"relaxation_and_ground_state": ["The learned potential PET-OMat, first guess at the structure, which DFT may not use (18 atoms): 13 s on 4 vCPUs (AMD EPYC).", "r²SCAN+U single point, 5 runs (18 atoms): from 18 s (18 k-points, spin-polarised, light settings) to 43 s (32 k-points, spin-polarised) on 4 vCPUs, summing to 2.1 min.", "r²SCAN+U single point, 19 runs (spin-polarised): from 7 s (18 atoms, 32 k-points, light settings) to 65 s (36 atoms, 72 k-points) on 16 vCPUs, summing to 6.4 min.", "r²SCAN+U single point (18 atoms, 144 k-points, spin-polarised): 4 s on one H100 GPU.", "r²SCAN+U search for the lowest filling of the orbitals, 2 runs (18 atoms, 12 k-points, spin-polarised, light settings): 16 to 30 s each on 4 vCPUs.", "r²SCAN+U relaxation (18 atoms, 60 k-points, spin-polarised, 7 steps): 5 s on one H100 GPU.", "r²SCAN+U single point with band energies, 2 runs (18 atoms, 144 k-points, spin-polarised): 4 s (bands at 60 k-points) and 4 s (bands at 131 k-points) on one H100 GPU.", "r²SCAN+U single point with band energies (18 atoms, 144 k-points, bands at 30 k-points, spin-polarised): 24 s on 16 vCPUs (AMD EPYC).", "Together these used 2.0 vCPU-hours and 17 s of an H100."]}}